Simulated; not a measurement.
{"fragment": "Ta(NH2)Cl2", "formula": "TaH2NCl2", "face": "ε-TaN(10-11)", "about": "Part of a network of reactions for the thermal atomic layer deposition of TaN on itself. The slab was cut from the crystal at rev-vdW-DF2's lattice (a = 5.210, c = 2.913 Å), and is 9.2 Å thick, with its lowest 58% of atoms held and N outermost. In rev-vdW-DF2 it had the lowest surface energy of 12 endings with the film's own formula, of 4 low-index faces that aren't polar, each in its smallest cell. In rev-vdW-DF2's tests of this slab with Cl, CO and an adatom, a finer k-mesh than the energies' moved an energy of adsorption by up to 0.02 eV (0.7%), a wider cell (where the site was the same) by 0.006 eV (0.3%), and more held layers by 0.03 eV (1.1%), where the percentages are of those energies' mean size. Vibrations are taken on a rigid slab, so by the reduced mass the stretch of a bond to one of its N, other than H's, can be a quarter or more too low. The film is taken to be this form of the crystal, though it may grow in another, or be amorphous.", "method": "Plane-wave PAW DFT. rev-vdW-DF2 made the structures and vibrations, from starts that learned potentials proposed, and r²SCAN+rVV10, optB88-vdW and RPBE are single points on those structures. optB88-vdW is close kin to rev-vdW-DF2, so their agreement shows little, and RPBE has no dispersion, so it binds large fragments too weakly. A star marks what is adsorbed. Each fragment is alone in its cell on a clean face, where a film that grows is crowded and rough. Energies are electronic, with no zero-point energy unless they say so. The slab is Ta48N48, with its lowest 56 atoms held, in a cell of 1.12 nm² by 25 Å, with a dipole correction. Its k-mesh is 2×2 shifted for structures and 3×3 shifted for energies, which are extrapolated from a Gaussian smearing of 0.2 eV. Each energy had a search for lower electronic states. rev-vdW-DF2's also tested for a magnet, and the other methods have spin only where it found one. Free molecules and solids were relaxed in rev-vdW-DF2 too, in cells and meshes of their own, and each method has one cutoff for them and the slab. Atoms count as bonded within 1.22 times the sum of their covalent radii plus 0.1 Å, and hollows of different stacking aren't told apart. Wavenumbers are with the slab held still, so by the reduced mass the stretch of a bond to one of its atoms is too low, by up to about half where that atom is much the lighter.", "search": "The learned potential PET-MAD relaxed 112 starts, which were made by docking it at random sites. It then tried 64 changes to the lowest. Another learned potential relaxed 144 more starts. DFT relaxed 5 of the proposed structures.", "known_errors": ["Against 9 binding energies of H, O and small molecules on Ru, Rh and Ir, derived from measurements, the mean absolute error was 0.33 eV (29% of the mean size) in rev-vdW-DF2, 0.49 (43%) in r²SCAN+rVV10, 0.33 (29%) in optB88-vdW and 0.29 (25%) in RPBE. In rev-vdW-DF2, all of them were too strong. RPBE's error is mostly that of NH₃ and two alkanes, which it binds too weakly or not at all. In rev-vdW-DF2, 7 differences between them of over 0.2 eV (0.61 on average) were 25% off, and 100% had the right sign. So rev-vdW-DF2 missed our pass mark (0.2 eV and 25%, with differences under 50% off and 85% right in sign). Trends between faces are barely tested. No measured case had a halogen, a precursor or a large ligand, or was on Mo or a compound.", "In all 26 whole reactions that were checked against tabulated enthalpies (of metal halides, carbonyls and RuO₄), all four methods put the way from the gaseous precursor to the film too far uphill, by a mean 1.6 to 1.9 eV a molecule (47% to 57% of the mean size). Their spread doesn't show this error, and how it's shared among the steps is unknown.", "A random 75 early fragments were searched again, about three times as hard and from another seed. In rev-vdW-DF2 that found a state over 0.1 eV lower (3% of a mean formation energy) in 6 of them, by at most 0.8 eV. The larger ones among them had had about 50 to 65 starts on PET-MAD, where later ones have 112."], "first_starts_that_became_something_else_on_PET-MAD": {"Ta(NH2)Cl* + Cl*": 10, "TaCl2* + NH2*": 2}, "formation_energy_eV": {"reaction": "Ta(solid) + 2 HCl(g) + NH3(g) → Ta(NH2)Cl2* + 1.5 H2(g)", "rev-vdW-DF2": -5.25, "r²SCAN+rVV10": -5.64, "optB88-vdW": -5.48, "RPBE": -3.99, "range": "1.65 eV, 32% of their mean size (0.39 eV without RPBE)", "signs": "agree"}, "in_rev-vdW-DF2": {"bonded": "Ta to 2 N and 4 Ta; Cl to 1 Ta; N to 1 Ta", "bonds_to_the_slab_Å": {"Ta1–N(s)": [2.01, 2.16], "Ta1–Ta(s)": [2.89, 3.06, 3.13, 3.45], "Cl2–Ta(s)": [2.64], "N4–Ta(s)": [2.15]}, "own_bonds_Å": {"Ta1–Cl2": 2.53, "Ta1–Cl3": 2.33, "Ta1–N4": 2.18, "N4–H5": 1.03, "N4–H6": 1.02}, "bader_charge_e": 0.1, "bader_charges_e": {"Ta1": 1.86, "Cl2": -0.64, "Cl3": -0.6, "N4": -1.28, "H5": 0.38, "H6": 0.38}, "work_function_eV": {"clean": 4.28, "with_it": 4.59}, "d_band_centre_of_the_bonded_atoms_when_clean_eV": 0.95, "largest_move_of_a_slab_atom_Å": 0.16, "wavenumbers_cm-1": "43 77 87 106 136 162 172 228 256 345 425 494 626 713 806 1489 3330 3448", "poses_and_their_eV_above_it_on_the_structures_mesh": [["Ta to 2 N and 4 Ta; Cl to 1 Ta; N to 1 Ta", 0.0], ["Ta to 1 N and 3 Ta; Cl to 1 Ta; N to 1 Ta", 0.06], ["Ta to 2 N and 3 Ta; Cl to 2 Ta; N to 1 Ta", 0.12], ["Ta to 2 N and 4 Ta; Cl to 1 Ta; N to 1 Ta", 0.18], ["Ta to 2 N and 4 Ta; Cl to 1 Ta; N to 2 Ta", 0.24]], "structure_Å": "Ta1 0.00 0.00 1.14; Cl2 0.46 2.39 1.83; Cl3 -0.67 -0.80 3.22; N4 2.12 -0.02 1.62; H5 2.45 0.75 2.22; H6 2.42 -0.90 2.03; Ta(s) -1.57 0.28 -1.27; Ta(s) 0.39 2.85 -0.77; Ta(s) 0.40 -2.38 -0.87; N(s) 0.52 0.78 -0.82; Ta(s) 2.61 0.14 -0.46; N(s) -1.12 -1.32 0.11"}, "run_times": ["a search for a fragment's poses with the learned potential PET-MAD (102 atoms): 452 s on 16 vCPUs (AMD EPYC).", "relaxations with a learned potential, and not DFT (102 atoms): 25 s on one shared H100.", "rev-vdW-DF2 relaxation of a slab, 6 runs (96 to 102 atoms): 72 to 344 s each on 16 vCPUs (AMD EPYC, Intel Xeon).", "rev-vdW-DF2 single point on a slab, with a search for lower electronic states, 4 runs (96 to 102 atoms): 51 to 2,064 s each on 16 vCPUs (AMD EPYC, Intel Xeon).", "r²SCAN+rVV10 single point on a slab, with a search for lower electronic states, 2 runs (96 to 102 atoms): 342 to 514 s each on 16 vCPUs (AMD EPYC, Intel Xeon).", "optB88-vdW single point on a slab, with a search for lower electronic states, 2 runs (96 to 102 atoms): 78 to 284 s each on 16 vCPUs (AMD EPYC, Intel Xeon).", "RPBE single point on a slab, with a search for lower electronic states, 2 runs (96 to 102 atoms): 105 to 153 s each on 16 vCPUs (AMD EPYC, Intel Xeon).", "rev-vdW-DF2 force constants of an adsorbate by finite differences in the DFT code (102 atoms): 2,870 s on 16 vCPUs (Intel Xeon)."]}